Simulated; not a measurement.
{"fragment": "Cl", "formula": "Cl", "covered_by": "O*, 13 in the cell, or 13.4 a nm²", "face": "CsCl-type RuSi(110)", "about": "Part of a network of reactions for the thermal atomic layer deposition of RuSi on itself. The slab was cut from the crystal at rev-vdW-DF2's lattice (a = 2.931 Å), and is 6.3 Å thick, with its lowest 50% of atoms held and Ru and Si outermost. In rev-vdW-DF2 it had the lowest surface energy of 8 endings of 5 low-index faces that aren't polar, each in its smallest cell, at chemical potentials midway between those of the film's equilibria with its two neighbouring solids. In rev-vdW-DF2's tests of this slab with Cl, CO and an adatom, a finer k-mesh than the energies' moved an energy of adsorption by up to 0.03 eV (1.5%), a wider cell (where the site was the same) by 0.02 eV (1.1%), and more held layers by 0.04 eV (2.2%), where the percentages are of those energies' mean size. The film is taken to be this form of the crystal, though it may grow in another, or be amorphous.", "method": "Plane-wave PAW DFT in our DFT code. rev-vdW-DF2 made the structures and vibrations, from starts that learned potentials proposed, and r²SCAN+rVV10, optB88-vdW and RPBE are single points on those structures. optB88-vdW is close kin to rev-vdW-DF2, so their agreement shows little. RPBE has no dispersion, so it binds large fragments too weakly, to the slab and to each other. A star marks what is adsorbed. Energies are electronic, with no zero-point energy unless they say so. PET-MAD ran with D3 dispersion. The slab is Ru32Si32, with its lowest 32 atoms held, in a cell of 0.97 nm² by 22.5 Å, with a dipole correction. Its k-mesh is 2×2 shifted for structures and 3×3 for energies, which are extrapolated from a Gaussian smearing of 0.2 eV. Each energy had a search for lower electronic states. rev-vdW-DF2's also tested for a magnet, and the other methods have spin only where it found one. In a bond or a structure the slab's atoms are marked (s) and the layer's (l), and z is from the slab's highest atom under the layer alone. Atoms count as bonded within 1.22 times the sum of their covalent radii plus 0.1 Å, and hollows of different stacking aren't told apart. Wavenumbers are with the slab held still, so by the reduced mass the stretch of a bond to one of its atoms is too low, by up to about half where that atom is much the lighter. The layer is held still too, so the stretch of a heavy atom's bond to one of its light atoms can be several times too low. The layer's copies are spectators, and whatever the equation names is added to them. Every structure has that same count, which stay whole on the slab but are arranged anew, and its energy is taken against the layer alone, as its own search arranged it, which needn't be the lowest way. What is added can squeeze the spectators into the rest of a small cell, which can cost more than on a wide face at this coverage. Only a metal atom that is added, bare or in a complex, may bond to spectators, and not if one of its ligands is their like. Any other bond to one counts as another species, and so as another step. Whether such a layer would form, or last at a process's temperature, isn't tested here.", "the_layer_alone_in_rev-vdW-DF2": {"copies_by_their_bonds": {"O to 2 Ru and 1 Si": 5, "O to 2 Si": 5, "O to 1 Ru and 2 Si": 2, "O to 1 Ru and 1 Si": 1}, "copies_under_a_slab_atom": 1, "it_rebuilds_the_face": "It moves atoms of the slab by up to about 1.5 Å."}, "known_errors": ["Against 9 binding energies of H, O and small molecules on Ru, Rh and Ir, derived from measurements, the mean absolute error was 0.33 eV (29% of the mean size) in rev-vdW-DF2, 0.49 (43%) in r²SCAN+rVV10, 0.33 (29%) in optB88-vdW and 0.29 (25%) in RPBE. In rev-vdW-DF2, all of them were too strong. RPBE's error is mostly that of NH₃ and two alkanes, which it binds too weakly or not at all. In rev-vdW-DF2, 7 differences between them of over 0.2 eV (0.61 on average) were 25% off, and 100% had the right sign. So rev-vdW-DF2 missed our pass mark (0.2 eV and 25%, with differences under 50% off and 85% right in sign). Trends between faces are barely tested. No measured case had a halogen, a precursor or a large ligand, or was on Mo or a compound.", "That check is of clean faces. Among spectators only two values were checked, water's binding among O on Ru and CO's barrier to burning among O on Rh (with 0.44 of a layer, against the measured 0.5), and the mean absolute error was 0.18 eV (20% of the mean size) in rev-vdW-DF2, 0.33 (37%) in r²SCAN+rVV10, 0.18 (21%) in optB88-vdW and 0.27 (30%) in RPBE. These are too few for a pass.", "A lower arrangement may exist. A fragment that is no step's reactant has seldom had such a start.", "Of 161 random states and tops on covered faces, a search twice as long from another seed found one lower by over 0.1 eV for 29 (18%), by 1.12 eV at most, and only a higher one for 25. It found one for 1 of the 2 that had none.", "In 14 random cases with no spin in the narrower cells, VASP's r²SCAN+rVV10 gave the saddles' heights over their two ends within 0.008 eV of this program's on average (1.0% of their mean size), and 0.04 eV at worst."], "search": "The learned potential PET-MAD relaxed 128 starts, and then 64 changes to the lowest. Some were set aside, as one of the slab's atoms left its site (11 starts); two spectators came within bonding distance (2 starts). Another learned potential relaxed the lowest again. DFT relaxed 3 of the proposed structures.", "reaction": "Cl(g) → Cl*", "its_energy_eV": {"covered": {"rev-vdW-DF2": -2.92, "r²SCAN+rVV10": -3.34, "optB88-vdW": -2.96, "RPBE": -2.48, "range": "0.86 eV, 29% of their mean size (0.42 eV without RPBE)", "signs": "agree"}, "clean": {"rev-vdW-DF2": -3.04, "r²SCAN+rVV10": -3.07, "optB88-vdW": -2.99, "RPBE": -2.52}}, "rise_from_the_clean_face_eV": {"rev-vdW-DF2": 0.12, "r²SCAN+rVV10": -0.28, "optB88-vdW": 0.03, "RPBE": 0.04, "range": "0.40 eV, 340% of their mean size (0.40 eV without RPBE)", "signs": "differ"}, "in_rev-vdW-DF2": {"bonded": "Cl to 1 Si", "bonded_on_the_clean_face": "Cl to 2 Ru", "bonds_to_the_slab_Å": {"Cl1–Si(s)": [2.03]}, "bader_charge_e": -0.72, "work_function_eV": {"the_layer_alone": 5.73, "with_it": 5.76}, "to_the_nearest_spectators_Å": ["Cl1–O(l) 2.95", "Cl1–O(l) 2.97", "Cl1–O(l) 3.09"], "structure_Å": "Cl1 0.00 0.00 2.47; Si(s) -0.56 0.40 0.56; O(l) -0.43 2.09 0.42; O(l) -2.10 -0.27 0.38; O(l) 0.39 -0.23 -0.59"}, "doubts": ["Some of these results are doubtful; see the notes after them."], "notes_on_the_results": {"doubts": ["Cl*, with the layer, moves an atom of the slab by about 1.99 Å, so it doesn't simply lie on the face as that was cut.", "In rev-vdW-DF2 2 of 3 starts of Cl* didn't stay as they were. The lowest of those moved an atom of the surface by 2.2 Å, 0.43 eV below the given state, which may be short-lived."]}, "run_times": ["a search for a fragment's layers with the learned potential PET-MAD (84 atoms): 2,364 s on 16 vCPUs (AMD EPYC).", "anneals by molecular dynamics, and relaxations with a learned potential, and not DFT (77 atoms): 100 s on one shared H100.", "relaxations with a learned potential, and not DFT, 2 runs (77 to 78 atoms): 1 to 2 s each on one shared H100.", "rev-vdW-DF2 relaxation of a slab in our DFT code, 8 runs (77 to 78 atoms): 61 to 96 s each on 16 vCPUs (AMD EPYC).", "rev-vdW-DF2 single point on a slab in our DFT code, with a search for lower electronic states, 3 runs (77 to 78 atoms): 18 to 269 s each on 16 vCPUs (AMD EPYC).", "a search for a fragment's poses with the learned potential PET-MAD (65 atoms): 47 s on 16 vCPUs (AMD EPYC).", "a search for a fragment's poses among spectators with the learned potential PET-MAD (78 atoms): 434 s on 16 vCPUs (Intel Xeon).", "r²SCAN+rVV10 single point on a slab in our DFT code, with a search for lower electronic states, 2 runs (77 to 78 atoms): 153 to 161 s each on 16 vCPUs (AMD EPYC, Intel Xeon).", "optB88-vdW single point on a slab in our DFT code, with a search for lower electronic states, 2 runs (77 to 78 atoms): 36 to 42 s each on 16 vCPUs (AMD EPYC).", "RPBE single point on a slab in our DFT code, with a search for lower electronic states, 2 runs (77 to 78 atoms): 32 to 37 s each on 16 vCPUs (AMD EPYC, Intel Xeon).", "rev-vdW-DF2 force constants of an adsorbate by finite differences in our DFT code (78 atoms): 219 s on 16 vCPUs (Intel Xeon)."]}